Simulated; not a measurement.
{"series": "Ions by the loss of Et from SnMeₙEt, in the gas", "what_changes": "the number of Me ligands, n", "about": "These values are gathered from the members' own records, and the series may have further members that aren't given here. A pair of members is compared in the methods that have both. The methods disagree on it if two put it in opposite orders, each by more than any stated margin, and it's otherwise too close to tell if one is within that margin. Signs are counted likewise. A percentage is null where the mean size is within the margin. Agreement between methods doesn't show that they're right.", "quantities": [{"quantity": "the threshold at 0 K of dissociative attachment, with the electron on what is lost, in eV", "methods_and_checks": ["A threshold is the least energy that an electron has to bring for the parts at rest, with no barrier or resonance calculated, and a negative one means that the step gives out energy. Single points in PySCF, in a triple-zeta basis with diffuse functions (quadruple zeta for CCSD(T)), on ωB97X-D3(BJ) structures, with a shared spin–orbit shift and, unless the value is vertical, zero-point energy. A member may never have been made. Each ion has the lowest form that any start reached. Other isomers weren't searched for, and may lie lower. Thresholds of attachment aren't checked against measurements."], "members": [{"member": "e⁻ + SnEt → Sn + C2H5⁻", "note": "One determinant may give only part of the spin–orbit lowering of the free Sn, so thresholds that produce it may be too high.", "ωB97M-V": 2.28, "PBE0-D3(BJ)": 2.39, "r²SCAN-D4": 2.31, "B2GP-PLYP-D3(BJ)": 2.37, "CCSD(T)": 2.26}, {"member": "e⁻ + SnMeEt → SnMe + C2H5⁻", "ωB97M-V": 2.4, "PBE0-D3(BJ)": 2.47, "r²SCAN-D4": 2.37, "B2GP-PLYP-D3(BJ)": 2.49, "CCSD(T)": 2.42}, {"member": "e⁻ + SnMe2Et → SnMe2 + C2H5⁻", "ωB97M-V": 1.72, "PBE0-D3(BJ)": 1.87, "r²SCAN-D4": 1.84, "B2GP-PLYP-D3(BJ)": 1.76, "CCSD(T)": 1.71}, {"member": "e⁻ + SnMe3Et → SnMe3 + C2H5⁻", "ωB97M-V": 3.04, "PBE0-D3(BJ)": 3.06, "r²SCAN-D4": 2.92, "B2GP-PLYP-D3(BJ)": 3.1, "CCSD(T)": 3.08}], "agreement": {"margin": 0.05, "all methods": {"on_each_member's_sign": {"agree": 4, "disagree": 0}, "on_each_pair's_order": {"agree": 6, "disagree": 0}}, "PBE0-D3(BJ) against ωB97M-V": {"on_each_member's_sign": {"agree": 4, "disagree": 0}, "on_each_pair's_order": {"agree": 6, "disagree": 0}, "mean_difference": 0.0875, "mean_absolute_difference_as_percent_of_the_mean_size": 3.7, "mean_absolute_difference_in_changes_between_members_as_percent_of_their_mean_size": 10.5}, "r²SCAN-D4 against ωB97M-V": {"on_each_member's_sign": {"agree": 4, "disagree": 0}, "on_each_pair's_order": {"agree": 6, "disagree": 0}, "mean_difference": 0.0, "mean_absolute_difference_as_percent_of_the_mean_size": 3.2, "mean_absolute_difference_in_changes_between_members_as_percent_of_their_mean_size": 19.1}, "B2GP-PLYP-D3(BJ) against ωB97M-V": {"on_each_member's_sign": {"agree": 4, "disagree": 0}, "on_each_pair's_order": {"agree": 6, "disagree": 0}, "mean_difference": 0.07, "mean_absolute_difference_as_percent_of_the_mean_size": 3.0, "mean_absolute_difference_in_changes_between_members_as_percent_of_their_mean_size": 4.4}, "CCSD(T) against ωB97M-V": {"on_each_member's_sign": {"agree": 4, "disagree": 0}, "on_each_pair's_order": {"agree": 6, "disagree": 0}, "mean_difference": 0.0075, "mean_absolute_difference_as_percent_of_the_mean_size": 1.0, "mean_absolute_difference_in_changes_between_members_as_percent_of_their_mean_size": 5.1}}}, {"quantity": "the threshold at 0 K of dissociative ionisation, in eV", "methods_and_checks": ["A threshold is the least energy that an electron has to bring for the parts at rest, with no barrier or resonance calculated, and a negative one means that the step gives out energy. Single points in PySCF, in a triple-zeta basis with diffuse functions (quadruple zeta for CCSD(T)), on ωB97X-D3(BJ) structures, with a shared spin–orbit shift and, unless the value is vertical, zero-point energy. A member may never have been made. Each ion has the lowest form that any start reached. Other isomers weren't searched for, and may lie lower. The check that follows covers only the members that are marked as within it. On 16 measured thresholds of dissociative ionisation (of halomethanes, three hydrides and three carbonyls), ωB97M-V is off by a mean of 0.25 eV (2.1%), which passes the limit of 3% that was set beforehand, as do its trends."], "members": [{"member": "e⁻ + SnEt → Sn⁺ + C2H5 + 2 e⁻", "ωB97M-V": 9.08, "PBE0-D3(BJ)": 9.15, "r²SCAN-D4": 9.13, "B2GP-PLYP-D3(BJ)": 9.09, "CCSD(T)": 9.17}, {"member": "e⁻ + SnMeEt → SnMe⁺ + C2H5 + 2 e⁻", "ωB97M-V": 8.88, "PBE0-D3(BJ)": 8.86, "r²SCAN-D4": 8.81, "B2GP-PLYP-D3(BJ)": 8.87, "CCSD(T)": 8.98}, {"member": "e⁻ + SnMe2Et → SnMe2⁺ + C2H5 + 2 e⁻", "ωB97M-V": 9.13, "PBE0-D3(BJ)": 9.05, "r²SCAN-D4": 8.96, "B2GP-PLYP-D3(BJ)": 9.08, "CCSD(T)": 9.25}, {"member": "e⁻ + SnMe3Et → SnMe3⁺ + C2H5 + 2 e⁻", "ωB97M-V": 9.1, "PBE0-D3(BJ)": 8.97, "r²SCAN-D4": 8.88, "B2GP-PLYP-D3(BJ)": 9.05, "CCSD(T)": 9.21}], "agreement": {"margin": 0.05, "all methods": {"on_each_member's_sign": {"agree": 4, "disagree": 0}, "on_each_pair's_order": {"agree": 3, "disagree": 1, "too_close_to_tell": 2}}, "PBE0-D3(BJ) against ωB97M-V": {"on_each_member's_sign": {"agree": 4, "disagree": 0}, "on_each_pair's_order": {"agree": 3, "disagree": 0, "too_close_to_tell": 3}, "mean_difference": -0.04, "mean_absolute_difference_as_percent_of_the_mean_size": 0.8, "mean_absolute_difference_in_changes_between_members_as_percent_of_their_mean_size": 85.7}, "r²SCAN-D4 against ωB97M-V": {"on_each_member's_sign": {"agree": 4, "disagree": 0}, "on_each_pair's_order": {"agree": 3, "disagree": 0, "too_close_to_tell": 3}, "mean_difference": -0.102, "mean_absolute_difference_as_percent_of_the_mean_size": 1.4, "mean_absolute_difference_in_changes_between_members_as_percent_of_their_mean_size": 118.2}, "B2GP-PLYP-D3(BJ) against ωB97M-V": {"on_each_member's_sign": {"agree": 4, "disagree": 0}, "on_each_pair's_order": {"agree": 3, "disagree": 0, "too_close_to_tell": 3}, "mean_difference": -0.025, "mean_absolute_difference_as_percent_of_the_mean_size": 0.3, "mean_absolute_difference_in_changes_between_members_as_percent_of_their_mean_size": 28.6}, "CCSD(T) against ωB97M-V": {"on_each_member's_sign": {"agree": 4, "disagree": 0}, "on_each_pair's_order": {"agree": 3, "disagree": 0, "too_close_to_tell": 3}, "mean_difference": 0.105, "mean_absolute_difference_as_percent_of_the_mean_size": 1.2, "mean_absolute_difference_in_changes_between_members_as_percent_of_their_mean_size": 13.0}}}, {"quantity": "the threshold at 0 K of dissociative attachment, with the electron on what remains, in eV", "methods_and_checks": ["A threshold is the least energy that an electron has to bring for the parts at rest, with no barrier or resonance calculated, and a negative one means that the step gives out energy. Single points in PySCF, in a triple-zeta basis with diffuse functions (quadruple zeta for CCSD(T)), on ωB97X-D3(BJ) structures, with a shared spin–orbit shift and, unless the value is vertical, zero-point energy. A member may never have been made. Each ion has the lowest form that any start reached. Other isomers weren't searched for, and may lie lower. Thresholds of attachment aren't checked against measurements."], "members": [{"member": "e⁻ + SnEt → Sn⁻ + C2H5", "ωB97M-V": 0.93, "PBE0-D3(BJ)": 0.75, "r²SCAN-D4": 0.52, "B2GP-PLYP-D3(BJ)": 0.91, "CCSD(T)": 0.8}, {"member": "e⁻ + SnMeEt → SnMe⁻ + C2H5", "ωB97M-V": 1.33, "PBE0-D3(BJ)": 1.15, "r²SCAN-D4": 0.9, "B2GP-PLYP-D3(BJ)": 1.31, "CCSD(T)": 1.27}, {"member": "e⁻ + SnMe2Et → SnMe2⁻ + C2H5", "ωB97M-V": 0.76, "PBE0-D3(BJ)": 0.7, "r²SCAN-D4": 0.52, "B2GP-PLYP-D3(BJ)": 0.71, "CCSD(T)": 0.73}, {"member": "e⁻ + SnMe3Et → SnMe3⁻ + C2H5", "ωB97M-V": 1.23, "PBE0-D3(BJ)": 1.2, "r²SCAN-D4": 0.96, "B2GP-PLYP-D3(BJ)": 1.2, "CCSD(T)": 1.22}], "agreement": {"margin": 0.05, "all methods": {"on_each_member's_sign": {"agree": 4, "disagree": 0}, "on_each_pair's_order": {"agree": 4, "disagree": 1, "too_close_to_tell": 1}}, "PBE0-D3(BJ) against ωB97M-V": {"on_each_member's_sign": {"agree": 4, "disagree": 0}, "on_each_pair's_order": {"agree": 4, "disagree": 0, "too_close_to_tell": 2}, "mean_difference": -0.113, "mean_absolute_difference_as_percent_of_the_mean_size": 10.6, "mean_absolute_difference_in_changes_between_members_as_percent_of_their_mean_size": 28.4}, "r²SCAN-D4 against ωB97M-V": {"on_each_member's_sign": {"agree": 4, "disagree": 0}, "on_each_pair's_order": {"agree": 4, "disagree": 1, "too_close_to_tell": 1}, "mean_difference": -0.338, "mean_absolute_difference_as_percent_of_the_mean_size": 31.8, "mean_absolute_difference_in_changes_between_members_as_percent_of_their_mean_size": 35.3}, "B2GP-PLYP-D3(BJ) against ωB97M-V": {"on_each_member's_sign": {"agree": 4, "disagree": 0}, "on_each_pair's_order": {"agree": 6, "disagree": 0}, "mean_difference": -0.03, "mean_absolute_difference_as_percent_of_the_mean_size": 2.8, "mean_absolute_difference_in_changes_between_members_as_percent_of_their_mean_size": 5.0}, "CCSD(T) against ωB97M-V": {"on_each_member's_sign": {"agree": 4, "disagree": 0}, "on_each_pair's_order": {"agree": 5, "disagree": 0, "too_close_to_tell": 1}, "mean_difference": -0.0575, "mean_absolute_difference_as_percent_of_the_mean_size": 5.4, "mean_absolute_difference_in_changes_between_members_as_percent_of_their_mean_size": 19.4}}}]}